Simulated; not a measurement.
{"material": "P2₁ HfZrO₄(102) on Fm-3m Au(111)", "what": "A dielectric film's permittivity, and the inverse capacitance of its ideal interface, calculated in r²SCAN+rVV10", "check_against_measurements": "The interface capacitance from this method failed its check against measurements, so it is only an ideal, abrupt interface's and shouldn't be taken for a real device's. On six measured capacitors it did worse than guessing, being about 60 m²/F too low for two of amorphous Al₂O₃, for which sapphire stood in, and from 7 too low to 9 too high for the others. The permittivities were far better than guessing, but also missed the bars that were set beforehand: the static one through a few crystals with soft modes, and the electronic one narrowly.", "cell": {"method": "Both lattices are from r²SCAN+rVV10 in VASP, and the electrode is strained to fit the film. This is the pair's smallest fit, whose faces needn't be those that would grow. The learned potential PET-MAD, with D3's dispersion, relaxed 32 placings and chose the endings and how the two lie. r²SCAN+rVV10 in our DFT code then relaxed the stack to 0.01 eV/Å, within any symmetry that it nearly had, and with the electrode's last 3 Å held where that potential left it. The DFT runs have no spin. It wasn't searched for unstable modes, and nothing tests whether the two would react.", "film": {"bulk_lattice_lengths_A": [5.039, 5.06, 5.247], "atoms": 120, "thickness_between_outer_atoms_A": 22.7, "plane_at_the_interface_before_relaxing": "2 O and 1 Hf and 1 Zr"}, "electrode": {"bulk_lattice_lengths_A": [4.112, 4.112, 4.112], "atoms": 40, "thickness_between_outer_atoms_A": 9.7, "plane_at_the_interface_before_relaxing": "8 Au", "strain_in_the_plane": "+0.5% and −2.3%"}, "shortest_distance_across": "2.24 Å, from the electrode's Au to the film's O"}, "warnings": ["The film is one ordered cell that stands in for an alloy, and its face is named on that cell's axes."], "definitions": "The permittivity is along the film's normal. For a film of thickness t, 1/C per area is t/(ε ε₀) plus this one interface's inverse capacitance, and a capacitor's other interface adds its own. t counts from where the film would begin if all its atoms had the density of its middle, and each Å by which that plane is moved into the film adds 11.29/ε m²/F. A negative value only means that the film acts thinner than t. The added oxide thickness is the same quantity in Å of SiO₂. The electrode's imperfect screening is included. A small part of that, the Fermi level's rise within its bands, was worked out from its levels outside the program. Here t counts from 1.84 Å above the electrode's highest atom. Our DFT code's own output counts t from the input's dielectric_boundary, midway between the two sides, and lacks that small part, so it prints another value.", "with_relaxed_ions": {"method": "r²SCAN+rVV10, on 5×3 k-points with 0.15 eV of Gaussian smearing. A charged sheet over the film draws in 3×10¹² electrons per cm², and the values come from a straight line through the potential's change in the film. The ions relax in its field, at 0 K, with the film free along its normal and in shear but clamped in its plane. Constant forces cancel those that the first relaxation left.", "program": "Our DFT code (PAW, 500 eV)", "known_error": "The permittivity was a median of 4% from measurements at room temperature, on 39 crystals, but four of the five measured above 30 came out 18 to 110% too high. The inverse capacitance failed its check, and in trials on about 40 stacks a thicker film, a tighter relaxation or an electrode's finer k-mesh moved it by up to 0.8 m²/F, but for one that then fell into another structure.", "errors_from_the_lines_bend_and_any_leak_alone": {"permittivity": 0.09, "inverse_capacitance_m2_per_F": 0.03}, "static_permittivity": 21.2, "inverse_interface_capacitance_m2_per_F": 1.6, "added_oxide_thickness_A": 0.6}, "with_frozen_ions": {"method": "r²SCAN+rVV10, on 5×3 k-points with 0.15 eV of Gaussian smearing. A charged sheet over the film draws in 3×10¹² electrons per cm², and the values come from a straight line through the potential's change in the film. The ions are frozen.", "program": "Our DFT code (PAW, 500 eV)", "known_error": "The permittivity was 5% too high on average, against 36 measured crystals. This inverse capacitance wasn't compared with measurements. A k-mesh twice as fine moved it by up to 0.3 m²/F on ten electrodes. VASP repeated it within 0.5 on five of the six stacks that had a value in both codes.", "errors_from_the_lines_bend_and_any_leak_alone": {"permittivity": 0.002, "inverse_capacitance_m2_per_F": 0.009}, "electronic_permittivity": 4.87, "inverse_interface_capacitance_m2_per_F": 2.5, "added_oxide_thickness_A": 0.9}, "bulk_crystal": {"method": "The dielectric response of the film's bulk crystal in r²SCAN+rVV10, along the film's normal, at 0 K and in a fixed cell", "program": "our DFT code", "known_error": "Against measurements, the electronic value was 5% too high on average (41 crystals). The static one was a median of 5% off (43), but up to 60% too high where a mode is soft, and over three times too high in rutile.", "pressure_at_this_lattice_GPa": 0.3, "static_permittivity": 21.1, "electronic_permittivity": 4.88}, "structure": {"about": "As relaxed above. The first 120 atoms are the film's.", "cell_in_the_plane_A": [[5.06, 0.0], [0.0, 11.364]], "symbols": "O Zr Hf O O O O O O Hf Zr O O Zr Hf O O O O O O Hf Zr O O Zr Hf O O O O O O Hf Zr O O Zr Hf O O O O O O Hf Zr O O Zr Hf O O O O O O Hf Zr O O Zr Hf O O O O O O Hf Zr O O Zr Hf O O O O O O Hf Zr O O Zr Hf O O O O O O Hf Zr O O Zr Hf O O O O O O Hf Zr O O Zr Hf O O O O O O Hf Zr O Au Au Au Au Au Au Au Au Au Au Au Au Au Au Au Au Au Au Au Au Au Au Au Au Au Au Au Au Au Au Au Au Au Au Au Au Au Au Au Au", "positions_A": "4.19 8.77 40.57; 3.01 7.43 39.77; 4.93 1.72 39.90; 3.89 3.24 40.56; 3.71 0.11 39.80; 1.13 0.00 39.63; 4.15 5.81 39.59; 1.63 5.77 39.49; 1.59 2.48 39.18; 2.81 4.16 39.15; 4.96 9.85 39.07; 1.64 8.61 38.86; 4.15 1.98 38.10; 2.44 0.60 38.19; 0.22 6.08 37.90; 4.11 7.94 38.05; 3.94 4.48 37.47; 1.39 4.41 37.24; 3.74 10.47 37.36; 1.20 10.42 37.16; 1.88 6.86 36.86; 2.47 8.79 36.84; 0.08 2.91 36.51; 1.81 1.73 36.54; 4.45 6.28 35.85; 2.64 5.18 35.74; 5.05 10.66 35.49; 4.35 1.18 35.48; 3.80 8.95 35.22; 1.27 8.88 35.02; 3.85 3.61 34.97; 1.32 3.52 34.78; 1.82 11.29 34.54; 2.55 1.82 34.54; 5.07 7.35 34.25; 1.87 6.27 34.21; 4.37 10.70 33.47; 2.54 9.60 33.44; 5.09 3.74 33.14; 4.36 5.65 33.15; 3.82 2.05 32.85; 1.29 1.97 32.68; 3.82 8.08 32.66; 1.28 8.00 32.49; 1.84 4.41 32.20; 2.55 6.31 32.19; 5.07 0.46 31.91; 1.86 10.71 31.88; 4.39 3.81 31.13; 2.55 2.70 31.11; 5.08 8.22 30.82; 4.37 10.12 30.80; 3.82 6.52 30.53; 1.29 6.45 30.35; 3.82 1.18 30.33; 1.28 1.10 30.16; 1.84 8.87 29.89; 2.55 10.77 29.86; 5.08 4.92 29.58; 1.86 3.82 29.55; 4.39 8.28 28.80; 2.55 7.17 28.78; 5.08 1.32 28.49; 4.37 3.22 28.47; 3.82 10.99 28.19; 1.29 10.91 28.03; 3.82 5.65 28.00; 1.29 5.57 27.83; 1.84 1.97 27.55; 2.55 3.87 27.53; 5.08 9.39 27.24; 1.86 8.29 27.22; 4.39 1.38 26.47; 2.54 0.27 26.45; 5.08 5.79 26.16; 4.37 7.68 26.15; 3.82 4.09 25.87; 1.29 4.02 25.69; 3.82 10.12 25.67; 1.29 10.04 25.50; 1.83 6.45 25.20; 2.56 8.35 25.21; 5.07 2.50 24.92; 1.86 1.39 24.89; 4.39 5.84 24.15; 2.54 4.74 24.11; 5.09 10.27 23.81; 4.36 0.80 23.81; 3.85 8.57 23.56; 1.32 8.48 23.38; 3.81 3.21 23.35; 1.29 3.15 23.14; 1.83 10.91 22.88; 2.54 1.44 22.87; 0.07 6.93 22.62; 1.89 5.81 22.51; 4.36 10.34 21.81; 2.60 9.20 21.82; 5.03 3.33 21.51; 4.37 5.23 21.51; 3.77 1.69 21.21; 1.25 1.61 21.03; 3.89 7.68 21.09; 1.37 7.61 20.88; 1.59 4.13 20.30; 2.69 5.97 20.46; 5.04 0.10 20.18; 1.71 10.15 20.22; 4.21 3.48 19.48; 2.47 2.23 19.38; 0.21 7.89 19.24; 4.19 9.63 19.14; 4.09 6.29 18.89; 1.53 6.24 18.76; 3.73 0.75 18.77; 1.25 0.64 18.57; 1.44 8.79 17.89; 2.51 10.43 18.34; 0.38 4.67 18.42; 1.74 3.29 17.82; 0.68 1.58 6.00; 4.05 1.58 8.46; 4.91 3.00 10.85; 0.74 1.58 13.25; 4.14 1.54 15.66; 0.68 4.42 6.00; 4.05 4.42 8.46; 4.93 5.85 10.87; 0.73 4.41 13.22; 4.16 4.41 15.70; 3.21 3.00 6.00; 1.52 3.00 8.46; 2.40 4.42 10.84; 3.26 3.00 13.26; 1.62 2.95 15.61; 0.68 7.26 6.00; 4.05 7.26 8.46; 4.90 8.68 10.86; 0.72 7.27 13.25; 4.07 7.22 15.68; 3.21 5.84 6.00; 1.52 5.84 8.46; 2.38 7.27 10.84; 3.24 5.83 13.22; 1.59 5.81 15.65; 0.68 10.11 6.00; 4.05 10.10 8.46; 4.93 0.16 10.87; 0.71 10.09 13.25; 4.06 10.09 15.68; 3.21 8.68 6.00; 1.52 8.68 8.46; 2.39 10.10 10.85; 3.23 8.66 13.27; 1.52 8.63 15.65; 3.21 0.16 6.00; 1.52 0.16 8.46; 2.38 1.58 10.84; 3.26 0.15 13.21; 1.59 0.13 15.65"}, "run_times": ["structure search with the learned potential PET-MAD and D3 (160 atoms): 356 s on 16 vCPUs (Intel Xeon).", "r²SCAN+rVV10 relaxation of the stack in our DFT code (160 atoms): 700 s on 32 vCPUs (AMD EPYC).", "r²SCAN+rVV10 gating of the stack with frozen ions in our DFT code (160 atoms): 795 s on 32 vCPUs (AMD EPYC).", "r²SCAN+rVV10 gating of the stack with relaxed ions in our DFT code (160 atoms): 3,603 s on 60 vCPUs (Intel Xeon).", "r²SCAN+rVV10 dielectric response of the bulk crystal in our DFT code (12 atoms): 72 s on 16 vCPUs (AMD EPYC)."]}